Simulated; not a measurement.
{"formula": "Zr2Co", "space_group": "I4/mcm", "property": "phonon spectrum", "method": {"name": "harmonic phonons by finite displacements in r²SCAN", "program": "The DFT code for the forces and phonopy 4.13 for the interpolation, with our own scripts for the force constants and sums", "known_error": "In our tests on crystals that r²SCAN makes magnetic metals, the highest optical frequency at Γ, without any longitudinal shift, was typically 4% from the measured one and at worst 19% (12 crystals), but it gave a stable ferromagnet (hcp Co) a large imaginary mode in two programs."}, "notes": ["The force constants are from frozen waves at 5 distinct wavevectors, on a superlattice that is at least 10 Å across.", "Its magnetic state has less symmetry than its space group, as has any distortion that comes with it, which can split modes, and where it makes two kinds of one named point, the softer is listed.", "The electrons are smeared by 0.15 eV, which weakens any anomaly that comes from the Fermi surface.", "The sums over the modes are given whether or not the crystal survives to each temperature, and leave out anharmonicity, thermal expansion, the electrons' part and the spins' part.", "The k-points can move a metal's low modes far: in our tests a denser mesh raised one by half in one metal, and made a large imaginary one real in another.", "The spectrum is that of this magnetic state, and weak moments that the real metal lacks could hide an instability.", "An instability that the Fermi surface causes between the calculated wavevectors could be missed, as could a weak one to a uniform strain.", "The Debye temperature is that of a Debye spectrum with the same mean frequency, and can lie far from the usual one, which rests on the sound waves.", "The dispersion's lines are in the reciprocal axes of the conventional cell, and run from Γ up to the wave that doubles the primitive cell. A point with * is interpolated, which is least sure for the lowest branches, and can make a real mode imaginary. The moments make some equivalent directions unlike. Each line is only one of those, and its indices don't say which.", "Wavevectors q are in the reciprocal axes of the conventional cell.", "The remaining notes are on the crystal's structure and ground state.", "r²SCAN puts the magnetic metals Cr, Fe and Co too low in energy beside many of their compounds, so one that has been made can seem unstable, most of all where that element is among its competing phases.", "r²SCAN can give a metal moments that are too large, or that the real one lacks, and can choose the wrong order."], "caution": "The crystal's structure or ground state is in some doubt; see the notes after the results.", "structure": {"cell": {"a": 6.317, "c": 5.598}, "sites": [["Zr", "8h", 0.1752, 0.6752, 0], ["Co", "4a", 0, 0, 0.25]], "relaxed_in": "r²SCAN", "starting_structure": "a measured one from the Crystallography Open Database"}, "values": {"has_imaginary_modes": false, "highest_frequency_cm-1": 221, "optical_frequencies_at_gamma_cm-1": [103, 124, 127, 128, 148, 151, 162, 163, 174, 175, 177, 178, 190, 190, 213], "frequencies_at_zone_boundary_cm-1": {"q = (1/2, 1/2, 0)": [67, 72, 73, 98, 124, 133, 139, 146, 157, 158, 160, 164, 164, 174, 179, 192, 195, 221], "q = (0, 0, 1)": [83, 89, 96, 104, 108, 131, 134, 135, 136, 166, 172, 178, 180, 184, 184, 184, 190, 219], "q = (1/2, 0, 1/2)": [85, 85, 102, 105, 123, 128, 135, 142, 143, 155, 161, 164, 169, 172, 186, 189, 195, 195]}, "dispersion_cm-1": {"(ζ, 0, 0)": {"ζ = 0": [0, 0, 0, 103, 124, 127, 128, 148, 151, 162, 163, 174, 175, 177, 178, 190, 190, 213], "ζ = 1/4*": [32, 35, 66, 106, 117, 121, 125, 143, 154, 155, 160, 164, 175, 182, 185, 190, 193, 215], "ζ = 1/2*": [65, 65, 106, 106, 110, 118, 125, 128, 151, 152, 161, 163, 176, 185, 186, 187, 196, 218], "ζ = 3/4*": [86, 88, 95, 101, 103, 119, 130, 140, 143, 164, 166, 176, 177, 183, 183, 184, 193, 219], "ζ = 1": [83, 89, 96, 104, 108, 131, 134, 135, 136, 166, 172, 178, 180, 184, 184, 184, 190, 219]}, "(ζ, ζ, 0)": {"ζ = 0": [0, 0, 0, 103, 124, 127, 128, 148, 151, 162, 163, 174, 175, 177, 178, 190, 190, 213], "ζ = 1/8*": [12, 26, 51, 105, 120, 122, 125, 146, 152, 153, 162, 172, 174, 176, 185, 190, 191, 214], "ζ = 1/4*": [29, 48, 97, 106, 110, 111, 121, 136, 143, 158, 160, 168, 170, 173, 189, 191, 193, 216], "ζ = 3/8*": [50, 63, 93, 94, 102, 124, 125, 137, 138, 155, 160, 167, 168, 172, 184, 191, 194, 218], "ζ = 1/2": [69, 71, 74, 87, 98, 121, 129, 135, 154, 156, 161, 164, 170, 171, 174, 191, 195, 219]}, "(0, 0, ζ)": {"ζ = 0": [0, 0, 0, 103, 124, 127, 128, 148, 151, 162, 163, 174, 175, 177, 178, 190, 190, 213], "ζ = 1/4*": [27, 27, 68, 102, 131, 132, 133, 144, 154, 159, 165, 168, 174, 176, 180, 190, 191, 204], "ζ = 1/2*": [54, 54, 103, 122, 124, 136, 144, 146, 149, 158, 158, 164, 167, 181, 184, 188, 188, 200], "ζ = 3/4*": [75, 76, 106, 109, 114, 136, 139, 141, 145, 161, 164, 170, 177, 181, 184, 185, 186, 215], "ζ = 1": [83, 89, 96, 104, 108, 131, 134, 135, 136, 166, 172, 178, 180, 184, 184, 184, 190, 219]}}, "density_of_states": {"bin_width_cm-1": 20, "percent_of_modes": [0, 1, 2, 4, 7, 13, 14, 15, 21, 18, 5, 0]}, "mean_frequency_cm-1": 145, "mean_frequency_by_element_cm-1": {"Zr": 138, "Co": 158}, "debye_temperature_of_the_mean_frequency_K": 278, "widest_gap_cm-1": 0, "zero_point_energy_meV_per_atom": 26.9, "vibrational_free_energy_meV_per_atom": {"50 K": 26, "100 K": 22, "200 K": 2, "298 K": -30, "600 K": -171, "1000 K": -418}, "vibrational_entropy_J_per_K_mol_atoms": {"50 K": 3.3, "100 K": 12.2, "200 K": 26.4, "298 K": 35.7, "600 K": 52.7, "1000 K": 65.4}, "isochoric_heat_capacity_J_per_K_mol_atoms": {"50 K": 7.8, "100 K": 17.4, "200 K": 22.7, "298 K": 23.9, "600 K": 24.7, "1000 K": 24.8}, "isochoric_specific_heat_at_298_K_J_per_g_K": 0.297, "mean_on_site_force_constant_N_per_m": {"Zr": 111, "Co": 92}, "rms_displacement_along_one_axis_at_298_K_Å": {"Zr": 0.084, "Co": 0.089}, "rms_displacement_along_one_axis_at_0_K_Å": {"Zr": 0.039, "Co": 0.045}, "rms_displacement_by_axis_at_298_K_Å": {"Zr": {"c": 0.077, "perpendicular to c": 0.088}, "Co": {"c": 0.079, "perpendicular to c": 0.093}}}, "measured": ["Measured: Debye temperature 260 K (polycrystal, calorimetric, T^3 term of low-temperature specific heat at 9 T)."], "ground_state": {"method": "r²SCAN", "program": "dft", "energy_above_hull_meV_per_atom": 46, "magnetic_order": "antiferromagnetic"}, "notes_on_the_results": {"notes": ["The zone's boundary is listed only where a wave doubles the cell. The softest mode there has 71% of its kinetic energy on Zr and 29% on Co, and moves the atoms mostly along c. Zr moves furthest.", "The spectrum has no gap wider than 6 cm⁻¹.", "The forces are those of its calculated antiferromagnetic order at 0 K.", "The remaining notes are on the crystal's structure and ground state.", "Learned potentials relaxed some other structures of this formula and put them higher, and DFT didn't calculate them, so one may still be lower.", "In its magnetic order, a distortion strains the crystal by up to 0.3%, which is averaged out in the structure that is given."]}, "run_times": {"this_property": ["r²SCAN single point, 26 runs (spin-polarised): from 52 s (12 atoms, 384 k-points) to 9.6 min (24 atoms, 192 k-points) on 16 vCPUs (Intel Xeon), summing to 2.5 h.", "phonopy, phonon spectrum and thermal properties from given force constants (6 atoms): 2 s on 4 vCPUs (AMD EPYC).", "phonopy, phonon density of states from given force constants (6 atoms): 2 s on 4 vCPUs (AMD EPYC).", "phonopy, phonon dispersion from given force constants (6 atoms): 2 s on 4 vCPUs (AMD EPYC).", "Together these used 40 vCPU-hours."]}}